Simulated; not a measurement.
{"formula": "Ca3Ag3Zn", "space_group": "C2/m", "property": "Bader charges", "method": {"name": "r²SCAN, with Bader's analysis of the density", "program": "our DFT code", "known_error": "In our tests on over 100 crystals, our DFT code's and VASP's mean charges of an element differed by 0.01 e in the median, and by about 0.3 e at most, in perchlorates, where our DFT code's match a calculation with all the electrons."}, "notes": ["Sites are numbered by element in the order of the structure's list, and are given only where an element's atoms differ by 0.05 e or more.", "A Bader charge is not an oxidation state: in a salt it's usually smaller, and in an alloy it also counts how the atoms share the space.", "Our own script averages the atoms' charges, and gives any maximum of the density on a bond between two like atoms of a non-metal or metalloid to those atoms.", "Electrons between the atoms, as in an electride, count as an atom's unless the density has a maximum there."], "structure": {"cell": {"a": 11.08, "b": 4.371, "c": 15.289, "beta": 109.4}, "sites": [["Ca", "4i", 0.032, 0, 0.3872], ["Ca", "4i", 0.1049, 0, 0.9214], ["Ca", "4i", 0.2482, 0, 0.2345], ["Ag", "4i", 0.3628, 0, 0.4586], ["Ag", "4i", 0.3901, 0, 0.9218], ["Ag", "4i", 0.4606, 0, 0.7622], ["Zn", "4i", 0.2605, 0, 0.6049]], "relaxed_in": "r²SCAN", "starting_structure": "a calculated one from the Alexandria database"}, "values": {"mean_charges_e": {"Ca": 1.36, "Ag": -1.23, "Zn": -0.38}, "charges_of_unlike_sites_e": {"Ag1": -0.93, "Ag2": -1.37, "Ag3": -1.4}, "mean_basin_volumes_Å3": {"Ca": 16.1, "Ag": 34.7, "Zn": 22.3}}, "ground_state": {"method": "r²SCAN", "program": "our DFT code", "energy_above_hull_meV_per_atom": 9, "magnetic_order": "none"}, "run_times": {"this_property": ["Our DFT code, r²SCAN single point with Bader charges (14 atoms, 288 k-points): 22 s on 16 vCPUs (AMD EPYC)."]}}